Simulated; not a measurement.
{"formula": "Sc10Si3Sb3", "space_group": "P-62m", "property": "plasma frequency and Fermi velocity", "method": {"name": "r²SCAN", "program": "The DFT code and BoltzTraP2 26.3.1", "known_error": "In our tests on 28 metals, its plasma frequencies missed the measured ones by 13% in the median and were mostly too high, most of all in the magnets Fe and FeSn, at 1.7 and 2.6 times the measured."}, "notes": ["BoltzTraP2 interpolated the bands from 896 irreducible k-points. The sums over the Fermi surface are at 300 K, without spin–orbit coupling. The plasma frequency is Drude's, unscreened. All electrons are taken to have one mean free path λ, which isn't calculated. Correlations that make electrons heavier are left out."], "values": {"plasma_frequency_eV": 2.26, "rms_fermi_velocity_1e5_m_per_s": 2.5, "resistivity_times_mean_free_path_1e-16_ohm_m2": 25.2, "lowest_plasma_frequency_eV": 2.21, "highest_plasma_frequency_eV": 2.34, "resistivity_times_mean_free_path_along_best_axis_1e-16_ohm_m2": 24.3, "resistivity_times_mean_free_path_along_worst_axis_1e-16_ohm_m2": 25.7}, "structure": {"cell": {"a": 8.153, "c": 5.9}, "sites": [["Sc", "3f", 0.2444, 0, 0], ["Sc", "3g", 0.759, 0, 0.5], ["Sc", "4h", "1/3", "2/3", 0.237], ["Si", "3f", 0.6129, 0, 0], ["Sb", "3g", 0.3952, 0, 0.5]], "relaxed_in": "r²SCAN", "starting_structure": "a calculated one, made by putting other elements into a structure from the Materials Project or the Crystallography Open Database and relaxing it with the learned potential PET-OMat"}, "ground_state": {"method": "r²SCAN", "program": "dft", "energy_above_hull_meV_per_atom": 24, "magnetic_order": "none"}, "notes_on_the_results": {"notes": ["The plasma frequency is 2.21 eV in the ab plane and 2.34 along c, with a root mean square of 2.26. On their own k-mesh, these sums have 0.66 states per eV and atom at the Fermi level.", "The resistivity times λ is 25.7 × 10⁻¹⁶ Ω m² in the ab plane and 24.3 along c, with a harmonic mean of 25.2."]}, "run_times": {"this_property": ["r²SCAN single point with band energies, 9 runs (16 atoms, 175 k-points): from 13 s (bands at 35 k-points) to 81 s (bands at 896 k-points) on 16 vCPUs (AMD EPYC), summing to 6.0 min.", "BoltzTraP2, band interpolation and Boltzmann transport, 5 runs (16 atoms, 8 bands): from 2 s (60 irreducible k-points) to 13 s (896 irreducible k-points) on 4 vCPUs (AMD EPYC), summing to 27 s.", "Together these used 98 vCPU-minutes."]}}